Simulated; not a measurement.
{"formula": "RbCeScCl6", "space_group": "C2/c", "property": "orbital make-up of the electronic states", "method": {"name": "r²SCAN+U (U = 1 eV on Ce), with Löwdin's projections of the states", "program": "dft", "known_error": "We haven't tested it with a U on an f shell, and without a U another choice of orbitals often changes a share by 10 to 60% of itself, and typically moves a centre by 0.1 eV, or by 0.3 for an early metal's d and 0.7 for a metal's p."}, "notes": ["The DFT code projects the states on free atoms' orbitals, made orthogonal by Löwdin's method, and our own script averages over energy, so counts and shares are approximate.", "A shell's centre is the mean energy of the middle 80% of its filled states, over all its element's atoms, and its marks are the means around their 10% and 90% points. Its count includes its share of the bonds, so a formally empty shell has one too.", "Energies are from the valence-band top, and states are counted down to −12 eV, or −17 for Rb 4p, Ce 5d, Sc 3d and Cl 3p. A shell may have gaps between its marks, so its centre is a mean and needn't be a level. Weight in a distant band can pull a mark far out, and the centre too.", "The U lowers the filled states of the shell that it acts on and raises the empty ones, so these figures depend on its size.", "The shares of the highest filled and the lowest empty state are means over any states that are degenerate with them. Those within 0.3 eV can differ, since a flatter band nearby can outweigh that state.", "The rest of the states lies in shells that aren't named, such as most elements' outer s, or in no orbital, as between the atoms. Most metals' empty p shells aren't projected on, so their neighbours' counts and shares take in part of that weight.", "The d shells of Ce and Sc are wide enough to take in part of the neighbours' states, so their weight in the filled states can be too high.", "These states are calculated without spin–orbit coupling, which would split Ce 4f and Rb 4p.", "The remaining notes are on the crystal's structure and ground state.", "r²SCAN+U can choose the wrong magnetic order, or give one to a crystal that really has none."], "caution": "The crystal's structure or ground state is in some doubt; see the notes after the results.", "values": {"filled_shells": {"Rb 4p": {"electrons_per_atom": 6.0, "centre_eV": -12.73, "lower_mark_eV": -12.8, "upper_mark_eV": -12.7}, "Ce 5d": {"electrons_per_atom": 1.2, "centre_eV": -5.82, "lower_mark_eV": -6.4, "upper_mark_eV": -2.8}, "Ce 4f": {"electrons_per_atom": 1.4, "centre_eV": -1.26, "lower_mark_eV": -3.1, "upper_mark_eV": -0.1}, "Sc 3d": {"electrons_per_atom": 1.5, "centre_eV": -3.71, "lower_mark_eV": -6.2, "upper_mark_eV": -0.1}, "Cl 3p": {"electrons_per_atom": 5.5, "centre_eV": -5.51, "lower_mark_eV": -6.4, "upper_mark_eV": -4.8}}, "shares_within_0.3_eV_of_the_valence_band_top_percent": {"Sc 3d": 58, "Ce 4f": 23, "Ce 5d": 10, "Cl 3p": 5, "the rest": 3}, "shares_within_0.3_eV_of_the_conduction_band_bottom_percent": {"Ce 4f": 64, "Sc 3d": 25, "Ce 5d": 5, "Cl 3p": 4, "the rest": 2}, "shares_of_the_highest_filled_state_percent": {"Sc 3d": 55, "Ce 4f": 31, "Ce 5d": 6, "Cl 3p": 5, "the rest": 2}, "shares_of_the_lowest_empty_state_percent": {"Ce 4f": 70, "Sc 3d": 19, "Ce 5d": 5, "Cl 3p": 3, "the rest": 2}, "other_spins_edge_below_the_valence_band_top_eV": 4.61, "other_spins_edge_above_the_conduction_band_bottom_eV": 0.57, "top_and_bottom_have_opposite_spins": false}, "structure": {"cell": {"a": 7.009, "b": 11.898, "c": 14.617, "beta": 91.11}, "sites": [["Rb", "4a", 0, 0, 0], ["Ce", "4e", 0, 0.3456, 0.25], ["Sc", "4e", 0, 0.6589, 0.25], ["Cl", "8f", 0.1304, 0.4836, 0.6368], ["Cl", "8f", 0.1587, 0.186, 0.6493], ["Cl", "8f", 0.1959, 0.1742, 0.1513]], "relaxed_in": "r²SCAN+U (U = 1 eV on Ce)", "starting_structure": "a calculated one from the Alexandria database"}, "ground_state": {"method": "r²SCAN+U", "program": "dft", "energy_above_hull_meV_per_atom": 42, "magnetic_order": "ferromagnetic", "kind_of_order_is_decided_in_this_method": false}, "notes_on_the_results": {"notes": ["The highest energy at which Rb 4p holds most of the states is −12.69 eV, and the next band begins 5.85 eV above that.", "The remaining notes are on the crystal's structure and ground state.", "The crystal's relaxation began in space group P-31c with 18 atoms in the primitive cell, and didn't keep that symmetry.", "The magnetic order is undecided, since the lowest states are too close to rank with confidence.", "The gap depends on the order: in r²SCAN+U and on the same k-points, another state, with opposed spins and no net moment, has a gap that is 0.10 eV wider.", "The electrons with a U may settle in several states, and this is the lowest that a search found in this cell.", "The crystal has moments on Sc, which has no U, and in our tests on such compounds the gap in r²SCAN+U was typically a third of HSE06's."]}, "run_times": {"this_property": ["r²SCAN+U single point with density of states (18 atoms, 75 k-points, 324-point k-mesh for the density of states, spin-polarised): 2.6 min on 16 vCPUs (Intel Xeon)."]}}